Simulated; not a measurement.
{"formula": "NdRhSi3", "space_group": "I4mm", "property": "surface energy and work function", "of": {"face": "(1 0 1)", "terminations": ["half a plane of Nd, with Si at 0.92 Å beneath it as cut", "half a plane of Nd, with Si at 1.02 Å beneath it as cut"]}, "method": {"name": "r²SCAN on a slab", "program": "our DFT code", "known_error": "In our r²SCAN tests, work functions were 0.2 eV too low on average and up to 0.7 (37 faces of 16 crystals), and five elements' mean surface energies within 21% of measurement; compounds' are untested."}, "notes": ["The surface stress is rough: in our test on one face of a metal, it went from 0.8 to 1.9 N/m with the mesh and the thickness.", "The cut leaves half of one plane on each side, and a face that ends in a whole plane can have very different values.", "The cut breaks 26.6 Nd–Si (3.10 to 3.34 Å), 11.1 Nd–Rh (3.35 to 3.38 Å), 4.4 Rh–Si (2.36 Å) and 4.4 Si–Si (2.58 Å) bonds per nm², for the two new faces together.", "The slab's two sides differ, so its energy and stress are their means, and any pair of numbers is in the order of the terminations.", "The slab is bare and stoichiometric. A learned potential (PET-OMat) chose its cut and starting positions, from which r²SCAN relaxed it, with its middle held. A reconstruction may have been missed, and no other thickness was tried.", "The remaining notes are on the crystal's structure and ground state.", "Nd is calculated as trivalent, with its 4f electrons held in the core, so their moment and levels are left out. Its PAW file is pslibrary's, regenerated with an added f projector that was set by agreement with VASP."], "values": {"mean_surface_energy_J_per_m2": 1.39, "work_function_eV": [3.08, 2.92], "mean_tensile_surface_stress_averaged_over_directions_N_per_m": 1.7, "outer_atoms_move_out_from_slab_middle_A": [{"Nd": -0.28}, {"Nd": -0.37}]}, "structure": {"cell": {"a": 4.226, "c": 9.814}, "sites": [["Nd", "2a", 0, 0, 0], ["Rh", "2a", 0, 0, 0.3448], ["Si", "2a", 0, 0, 0.5856], ["Si", "4b", 0, 0.5, 0.2366]], "relaxed_in": "r²SCAN", "starting_structure": "a calculated one from the Materials Project", "slab": {"atoms": 40, "thickness_A": 15.5, "surface_cell": {"a": 5.75, "b": 8.29, "gamma": 108.5}}}, "ground_state": {"method": "r²SCAN", "program": "our DFT code", "energy_above_hull_meV_per_atom": 0, "magnetic_order_without_4f_moments": "none"}, "notes_on_the_results": {"notes": ["Another cut of this face gives 1.42 J/m², as the mean of its two sides."]}, "run_times": {"this_property": ["The learned potential PET-OMat, first guess at the structure, which DFT may not use (5 atoms): 8 s on 4 vCPUs (AMD EPYC).", "The learned potential PET-OMat, screening and relaxations of candidate slabs, 3 runs (at most 112 atoms): from 36 s (1 face) to 2.1 min (12 faces) on 16 vCPUs (AMD EPYC), summing to 3.4 min.", "Our DFT code, r²SCAN relaxation in a fixed cell, 4 runs (cell with vacuum): from 17 s (15 atoms, 81 k-points, 5 steps) to 82 s (40 atoms, 35 k-points, 5 steps) on 16 vCPUs (AMD EPYC), summing to 2.8 min.", "Our DFT code, r²SCAN single point, 5 runs: from 31 s (5 atoms, 2,418 k-points) to 1.8 min (40 atoms, 70 k-points, cell with vacuum) on 16 vCPUs (AMD EPYC), summing to 4.2 min.", "Our DFT code, r²SCAN single point, 3 runs: from 34 s (15 atoms, 169 k-points, cell with vacuum) to 55 s (5 atoms, 2,873 k-points) on 4 vCPUs (AMD EPYC), summing to 2.2 min.", "Together these used 2.9 vCPU-hours.", "These runs were for 4 cuts of its faces together."]}}